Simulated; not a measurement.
{"material": "amorphous Bi₃₉Ta₃₃Hf₂₈ oxide", "nominal_atomic_percent": {"Bi": 13.13, "Hf": 9.43, "O": 66.33, "Ta": 11.11}, "how_its_cells_were_made": "The learned potential PET-MAD-S 1.6 cooled 6 melts of about 99 atoms (starting temperature 4400 to 4500 K) at 97 to 99 K/ps, with its pressure corrected to DFT's, to 45% of their starting temperature, and then to 300 K in a few ps. VASP, in r²SCAN+rVV10 without spin, then relaxed each glass's atoms and volume at 0 K. Springs kept the hot anions from pairing. So fast a quench leaves more disorder than a real glass has, and the composition may really crystallise or unmix.", "cell": "Number 1 of 6. One cell's values scatter about the glass's.", "atoms_in_the_cell": {"Bi": 13, "Hf": 9, "O": 65, "Ta": 11}, "structure": {"method": "A learned potential's quench, last relaxed in r²SCAN+rVV10 by our DFT code.", "cubic_cell_side_angstrom": 11.173, "positions_angstrom": {"Bi": [[5.89, 0.29, 5.22], [0.6, 7.47, 8.85], [10.91, 0.2, 8.46], [8.44, 8.58, 3.74], [6.72, 3.11, 11.14], [0.3, 2.46, 0.66], [5.14, 3.49, 7.22], [3.44, 1.34, 11.06], [3.26, 7.79, 0.03], [9.47, 5.04, 1.96], [5.2, 7.47, 3.98], [5.67, 10.32, 1.55], [10.91, 10.88, 4.86]], "Hf": [[8.4, 8.69, 7.16], [6.73, 6.26, 10.05], [3.54, 2.27, 3.05], [1.52, 7.45, 5.04], [9.6, 3.77, 9.23], [6.82, 4.23, 3.9], [5.92, 9.42, 9.37], [0.58, 9.97, 0.69], [2.57, 1.25, 5.91]], "O": [[8.43, 6.86, 0.06], [9.77, 4.07, 0.09], [2.64, 10.06, 1.24], [0.99, 8.25, 10.97], [4.53, 3.16, 0.31], [5.87, 1.34, 7.07], [1.38, 9.46, 4.97], [11.1, 6.18, 4.21], [6.89, 3.78, 5.94], [3.1, 5.66, 0.04], [4.98, 8.39, 7.75], [3.92, 10.02, 9.42], [6.7, 8.74, 2.68], [5.37, 5.66, 8.66], [5.15, 3.72, 2.96], [6.01, 0.33, 9.92], [0.45, 4.21, 5.81], [4.87, 5.9, 5.96], [0.62, 0.32, 10.55], [2.41, 0.49, 3.98], [0.12, 4.96, 8.93], [6.09, 2.77, 9.03], [2.85, 7.58, 9.0], [4.54, 1.02, 1.81], [7.29, 10.34, 8.0], [8.93, 6.81, 6.64], [4.45, 1.8, 4.92], [0.77, 0.7, 6.57], [2.74, 2.51, 7.46], [9.77, 1.99, 4.49], [8.52, 1.39, 7.0], [2.62, 8.01, 3.34], [4.54, 6.53, 2.17], [10.08, 1.26, 1.77], [2.73, 4.15, 2.44], [1.32, 9.62, 8.2], [0.04, 2.44, 8.65], [9.88, 9.68, 6.33], [5.41, 7.82, 10.56], [7.84, 4.67, 9.52], [2.13, 2.82, 4.56], [7.18, 0.67, 1.8], [7.28, 1.94, 4.38], [2.13, 1.74, 1.53], [9.83, 9.32, 0.84], [8.59, 1.9, 9.53], [7.35, 9.66, 10.91], [2.75, 5.16, 7.85], [2.93, 7.86, 6.47], [9.4, 4.06, 7.12], [3.63, 10.8, 6.6], [6.91, 6.15, 3.69], [9.82, 8.91, 9.04], [0.35, 6.84, 6.62], [8.67, 10.75, 3.74], [7.45, 7.89, 8.94], [2.49, 5.72, 4.58], [0.08, 3.99, 2.51], [4.48, 10.0, 3.46], [8.98, 4.58, 4.63], [0.55, 10.03, 2.66], [2.22, 3.19, 10.11], [8.07, 3.41, 2.39], [6.07, 5.12, 0.47], [7.29, 8.78, 5.47]], "Ta": [[7.12, 1.08, 8.58], [10.15, 5.56, 5.91], [1.59, 3.71, 8.5], [1.28, 4.44, 4.06], [8.81, 8.59, 10.66], [4.17, 4.9, 1.35], [8.65, 2.78, 5.79], [2.49, 9.89, 3.17], [3.17, 9.41, 7.8], [4.11, 6.51, 7.51], [8.57, 1.29, 2.87]]}}, "density": {"method": "The volume that VASP's r²SCAN+rVV10 gave after the learned potential's quench.", "known_error": "It was 4% from the measured density (root mean square) in 45 oxide glasses and dense films.", "g_per_cm3": 8.75}, "thermal_conductivity": {"method": "Calculated by the harmonic theory of Allen and Feldman, in r²SCAN+rVV10 without spin, by our plane-wave PAW DFT code. That relaxed the cell's atoms again at its volume, to 0.003 eV/Å, and found its force constants by perturbation theory, at 500 eV and Γ. They were interpolated to 4×4×4 wavevectors, with the long-ranged forces of the Born charges. A mode's diffusivity sums its couplings to the others by the heat flux, and we gave that sum's delta function a Gaussian's standard deviation of 0.98 meV, which is four spacings of the lower half of the modes. The modes have Bose–Einstein statistics, and the structure is frozen at every temperature. Anharmonicity, the long free paths of sound waves, any electrons' heat and a film's interfaces are left out.", "known_error": "It usually reads low, and it failed its check on films. For about 55 bulk oxide glasses at room temperature, it gave a median 0.8 of the measured value, and 0.65 to 1.1 for eight in ten. About a quarter of those were measured as diffusivities, which we multiplied by our own heat capacities. For 19 oxide and nitride films the median was 0.8 too, but that range was 0.5 to 1.6, and it predicted the changes between one laboratory's films no better than assuming none. In–Zn and In–Ga–Zn oxides read 0.45 to 0.75, and no oxide of Hf or Zr could be checked. Other temperatures are nearly unchecked, and the cold values can be much lower still, as Si₃N₄'s was at 100 K.", "at_300_k_w_per_m_k": 0.66, "along_x_y_and_z_at_300_k_w_per_m_k": [0.66, 0.703, 0.618], "by_temperature_w_per_m_k": {"100 K": 0.33, "150 K": 0.449, "200 K": 0.541, "250 K": 0.61, "300 K": 0.66, "400 K": 0.724, "500 K": 0.76, "600 K": 0.782}}, "dielectric_response": {"method": "Perturbation theory in r²SCAN+rVV10 by our DFT code, on a shifted 2×2×2 mesh, with the ions' part from the harmonic modes at Γ. One soft mode can dominate that part in a cell.", "known_error": "These weren't themselves checked against measurements. In 356 oxide cells both constants were a median 2% above those of a method in VASP, whose static constant erred by about 25% against measured oxides. That one was 1.6 to 1.8 times too high for five of nine films with much La or Zr, and only 0.4 to 0.6 of the four highest measured constants, those of Nb₂O₅, SrTa₂O₆, LaLuO₃ and a bismuth borate.", "electronic_dielectric_constant": 4.81, "static_dielectric_constant": 33.2, "mean_born_charges_e": {"Bi": 4.41, "Hf": 5.32, "O": -2.61, "Ta": 5.88}}, "run_times": ["r²SCAN+rVV10 relaxation, perturbation theory with a field and Allen–Feldman sums in our DFT code (98 atoms): 669 s on 16 vCPUs (AMD EPYC)."]}